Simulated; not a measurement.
{"formula": "BaC2O4·2H2O", "space_group": "P2_1/c", "property": "lattice thermal conductivity", "of": {"temperature_K": 600}, "method": {"name": "the phonons' Boltzmann equation with three-phonon, four-phonon and isotope scattering, and wave-like tunnelling between branches, on forces from r²SCAN+rVV10", "program": "The DFT code, phono3py 4.13 and FourPhonon 1.3, with our own scripts for the force constants", "known_error": "In our tests near 300 K, some in PBEsol, crystals that were too anharmonic for this method or had imaginary modes came out at 0.3 to 4 times the measured value."}, "notes": ["The crystal is taken as perfectly ordered, and any mixing of its elements on one kind of site, as in a solid solution, would usually lower the conductivity, and greatly if their masses differ widely.", "Wavevectors q are in the reciprocal axes of the conventional cell.", "The remaining notes are on the crystal's structure and ground state.", "The gap in r²SCAN+rVV10 is typically 20 to 30% too narrow, by our tests."], "caution": "Some of these results are doubtful; see the notes after them.", "structure": {"cell": {"a": 7.394, "b": 11.011, "c": 6.994, "beta": 105.9}, "sites": [["Ba", "4e", 0.1941, 0.0093, 0.2888], ["H", "4e", 0.2522, 0.2175, 0.9022], ["H", "4e", 0.3632, 0.5227, 0.2747], ["H", "4e", 0.4058, 0.1109, 0.7366], ["H", "4e", 0.4643, 0.242, 0.4653], ["C", "4e", 0.0378, 0.7469, 0.4894], ["C", "4e", 0.2086, 0.6994, 0.4206], ["O", "4e", 0.0125, 0.6412, 0.9954], ["O", "4e", 0.0615, 0.1652, 0.9622], ["O", "4e", 0.2296, 0.5862, 0.4241], ["O", "4e", 0.3107, 0.7237, 0.8687], ["O", "4e", 0.353, 0.2524, 0.8508], ["O", "4e", 0.4199, 0.028, 0.6902]], "relaxed_in": "r²SCAN+rVV10", "starting_structure": "a calculated one from the Materials Project"}, "values": {"conductivity_W_per_m_K": null}, "ground_state": {"method": "r²SCAN+rVV10", "program": "dft", "energy_above_hull_meV_per_atom": 29, "magnetic_order": "none"}, "notes_on_the_results": {"notes": ["The conductivity isn't settled, since the calculation gives its phonons a mean width of 24.4% of their frequencies, counting none as over 100%, which is too wide for the method, whose limit is 8%. That width may be the method's error, since the crystal has stiff bonds, with phonons up to 3489 cm⁻¹, and where such bonds swing, as in a molecular ion, this method can overstate four-phonon scattering. Without four-phonon scattering, whose calculated rates are unsure once they are so high, the mean width would be 5.8%. The fitted force constants give no imaginary phonon.", "The solution itself came to 1.34 W/(m K), as a mean over directions. That and the figures below may be far off, and count as no values. In our tests, crystals that were too anharmonic mostly came out at 0.4 to 0.9 times their measured conductivities, but CuI at 4 times. The force constants were fitted to the forces in 70 randomly displaced supercells, with Born charges found by perturbation theory with r²SCAN.", "By direction, the solution came to 1.45 W/(m K) along a, 1.55 along b and 1.12 along c, and its principal values are 0.99, 1.48 and 1.55. The lowest lies 14° from the normal to a and b.", "The heat capacity is 2.85 MJ/(m³ K). In displacements as large as classical thermal motion's, the cubic forces are 23% of the harmonic ones. The strongest bonds set that figure, which says little of a loosely held atom. Over all the modes, most of which carry little heat, the phonons' widths are on average 24.4% of their frequencies, and would be 5.8% without four-phonon scattering. Four-phonon collisions make 36% of the scattering of those that carry the heat.", "Half of the heat is carried by phonons below 38 cm⁻¹, and nine tenths below 102, in a spectrum that reaches 3489 and whose widest gap runs from 1715 to 3232. Half is carried by free paths of over 4.5 nm, in modes that hold 0.38% of the heat capacity. Half is carried by phonons that are faster than 2.2 km/s, and half by those that live longer than 1.9 ps. These medians follow whichever modes still carry the heat, so more scattering can raise them.", "By frequency, in steps of 20 cm⁻¹ from zero, the shares of the heat are 4, 49, 26, 8, 3, 2, 1, 1, 1 and 1%, with 5% above 200. By branch, counted from the lowest at each wavevector, the first 6 carry 26, 27, 21, 4, 6 and 1%, and the other 150 together 15%.", "These are the 8 modes with the largest shares of the heat on this mesh of 75 wavevectors, each with its number of equivalent wavevectors, its frequency, speed and lifetime, and their joint share: branch 3 at q = (0, 0, 1/5), ×2, 41 cm⁻¹, 4.0 km/s, 3.8 ps, 9.8%; branch 2 at q = (0, 1/3, 0), ×2, 26 cm⁻¹, 2.5 km/s, 3.7 ps, 4.4%; branch 3 at q = (1/5, 0, 0), ×2, 38 cm⁻¹, 3.6 km/s, 2.1 ps, 4.2%; branch 2 at q = (1/5, 0, 0), ×2, 23 cm⁻¹, 2.4 km/s, 4.5 ps, 4.1%; branch 1 at q = (1/5, 0, 0), ×2, 19 cm⁻¹, 1.9 km/s, 7.5 ps, 4.1%; branch 1 at q = (0, 0, 1/5), ×2, 22 cm⁻¹, 2.3 km/s, 4.1 ps, 3.7%; branch 2 at q = (0, 0, 1/5), ×2, 22 cm⁻¹, 2.4 km/s, 3.5 ps, 3.4%; branch 2 at q = (0, 1/3, 1/5), ×4, 37 cm⁻¹, 2.4 km/s, 1.9 ps, 3.2%. The modes nearest Γ also stand for the longer waves that the mesh misses, so their shares, and those of the lowest frequencies, depend on the mesh. The four-phonon rates are sampled at random, so the lifetime and share of a mode that is scattered mostly that way can be far off.", "It would be 16% higher without four-phonon scattering, the same with one isotope of each element, and the same by relaxation times, which treat every collision as resisting the flow. Tunnelling between modes gives 84% of it, or 1.1 W/(m K), which is left out of the shares of the heat above. Our own correction for the longest sound waves, which phono3py's mesh samples poorly, gives 4% of the conductivity. In grains of 100 nm, whose walls scatter every phonon, it is 1.33 W/(m K), or 99% as much. That includes 1.1 W/(m K) of tunnelling, which was calculated again with the walls' scattering added to the modes' widths. Of the heat in those grains, tunnelling aside, half is carried below 38 cm⁻¹ and nine tenths below 106, and the lowest three branches carry 73%. With tunnelling, the conductivity within such a grain is 1.44 W/(m K) along a, 1.54 along b and 1.09 along c. Tunnelling isn't calculated again for the mean values without four-phonon scattering and with one isotope of each element, but is held at 1.1 W/(m K).", "By the fitted force constants, the lowest optical mode at Γ is 50 cm⁻¹, with 75% of its kinetic energy on Ba and 23% on O; and the lowest mode of the waves that double the cell, at q = (0, 1/2, 0), is 30 cm⁻¹, with 57% of its kinetic energy on Ba and 34% on O. Under 40 cm⁻¹ the fit can be off by tens of cm⁻¹, and can hide a weak instability. A mode can be low because its atoms are heavy, so these shares needn't show which atom is held most loosely.", "At 600 K its phonons are strongly damped. Heat then also shifts their frequencies, which is left out, and can change the value by a third or more. The widths and the four-phonon share may be too high, and the conductivity too low, since the crystal has stiff bonds, with phonons up to 3489 cm⁻¹, and where such bonds swing, as in a molecular ion, this method can overstate four-phonon scattering. Hydrogen's zero-point motion is large, and its effect on the force constants is left out. In our test, r²SCAN gave LiH 1.5 times its measured conductivity, and NaH 3 times a pressed pellet's.", "A separate calculation of its harmonic spectrum, by frozen waves, found no imaginary mode at its own wavevectors."]}, "run_times": {"this_property": ["Drawing of randomly displaced supercells: 8 s on 4 vCPUs (Intel Xeon).", "r²SCAN+rVV10 single point, 74 runs: from 6 s (156 atoms, 2 k-points) to 51 s (260 atoms, 3 k-points) on 16 vCPUs, summing to 19 min.", "r²SCAN DFPT permittivity and Born charges with their ground state (52 atoms, 20 k-points, further k-points of its own for the field's response): 27 s on 16 vCPUs (AMD EPYC).", "phono3py and FourPhonon, phonon Boltzmann transport with three-phonon scattering and randomly sampled four-phonon processes, after a fit of force constants to given forces (52 atoms, 75 three-phonon q-points): 24 min on 16 vCPUs (Intel Xeon).", "Together these used 12 vCPU-hours."]}}